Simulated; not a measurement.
{"formula": "ScPSe3S", "space_group": "P-1", "property": "point defect", "of": {"defect": "F on Se's site", "site": ["Se", "2i", 0.119, 0.5439, 0.787]}, "method": {"name": "HSE06 supercell at one k-point, with the atoms held where r²SCAN+rVV10 left them after a search in PBEsol, and corrected for its size", "program": "VASP 6.6.1, with our DFT code for the band gap and the permittivities, and pydefect 0.10.1 for the correction"}, "notes": ["Only the nearest neighbours are listed, so longer bonds may be left out.", "The remaining notes are on the crystal's structure and ground state.", "The gap in r²SCAN+rVV10 is typically 20 to 30% too narrow, by our tests."], "structure": {"cell": {"a": 6.499, "b": 6.728, "c": 6.955, "alpha": 84.63, "beta": 89.45, "gamma": 78.54}, "sites": [["Sc", "2i", 0.2114, 0.1869, 0.0653], ["P", "2i", 0.3133, 0.7764, 0.8094], ["Se", "2i", 0.0642, 0.0531, 0.7401], ["Se", "2i", 0.119, 0.5439, 0.787], ["Se", "2i", 0.4127, 0.2636, 0.374], ["S", "2i", 0.4138, 0.7886, 0.0874]], "relaxed_in": "r²SCAN+rVV10", "starting_structure": "a calculated one from the Open Quantum Materials Database"}, "values": {"host_band_gap_eV": 2.0, "stable_charges": [1, -1], "further_charges_may_be_stable": true, "transition_levels": [{"charges": "+1/-1", "above_valence_band_eV": 1.22, "below_conduction_band_eV": 0.78}]}, "ground_state": {"method": "r²SCAN+rVV10", "program": "our DFT code", "energy_above_hull_meV_per_atom": 5, "magnetic_order": "none"}, "notes_on_the_results": {"notes": ["Charges from +1 to −1 were calculated, in a supercell of 48 atoms whose images lie 10.5 Å apart. There, at one mean-value k-point, away from Γ, VASP relaxed twelve defect structures with PBEsol, and then, with r²SCAN+rVV10, the best at each charge that the defect held. A relaxation stops, often at its first step in the second functional, once it is predicted to gain under 4 meV more in the first or 8 meV in the second, and that gain is counted. One that runs out of steps may have up to 50 meV left. The size correction (after Kumagai and Oba) uses a static permittivity of 5.7 to 13.4 by axis. Of three sites it is on the one that is lowest at a charge of +1, by 0.06 and 0.22 eV in PBEsol. Its other charges were started only there, and on another site its levels may differ.", "VASP then ran HSE06 on three of the defect's structures and on the perfect cell, with the atoms held. Those are the states that were stable in r²SCAN or might become so, and the hybrid hasn't tested any other charge. The valence-band top is the perfect cell's highest level, moved by r²SCAN's step from its k-point to the true top, and the gap of 2.0 eV is HSE06's by our DFT code.", "As the Fermi level rises through the gap, the defect's charge goes from +1 to −1. (+1/−1) lies 1.22 eV above the valence-band top and 0.78 eV below the conduction-band bottom. It takes more than one electron at once, but there the charge 0 lies 0.08 eV higher, so near that a negative U isn't shown.", "Counting from the valence-band top, the study from r²SCAN+rVV10's energies, in the same gap, has (+1/0) at 1.02 eV; (0/−1) at 1.12 eV.", "At a charge of +1, it has 1 P at 1.59 Å, where Se had 1 P at 2.21 Å and 2 Sc at 2.78 to 2.91 Å (of which 2 Sc are now 3.29 to 3.47 Å away), and lies 0.7 Å off the site. At a charge of −1, it has 2 Sc at 2.07 to 2.11 Å, where Se had 1 P at 2.21 Å and 2 Sc at 2.78 to 2.91 Å (of which 1 P is now 2.84 Å away), and lies 1.1 Å off the site."], "on_the_method": {"known_error": "Twenty donors' levels were 0.13 eV from measured ones on average, but the eight deeper than 0.1 eV were 0.3 off and the worst 1.2."}}, "run_times": {"this_property": ["Our DFT code, r²SCAN single point (12 atoms, 36 k-points): 13 s on 4 vCPUs (AMD EPYC).", "Our DFT code, r²SCAN single point (12 atoms, 144 k-points): 13 s on 16 vCPUs (AMD EPYC).", "Our DFT code, r²SCAN single point with band energies (12 atoms, 36 k-points, bands at 101 k-points): 11 s on 16 vCPUs (AMD EPYC).", "Our DFT code, r²SCAN single point with band energies (12 atoms, 36 k-points, bands at 22 k-points): 18 s on 4 vCPUs (AMD EPYC).", "Our DFT code, HSE06 single point with band energies (12 atoms, 60 k-points, bands at 2 k-points): 2.8 min on 32 vCPUs (Intel Xeon).", "Our DFT code, r²SCAN single point with band energies (12 atoms, 72 k-points, bands at 4 k-points): 15 s on 4 vCPUs (AMD EPYC).", "Our DFT code, r²SCAN DFPT Γ-point phonons, permittivity and Born charges with their ground state (12 atoms, 60 k-points, further k-points of its own for the field's response): 69 s on 16 vCPUs (AMD EPYC).", "pydefect, finite-size charge corrections, 13 runs: 2 to 3 s each on 4 vCPUs, summing to 28 s.", "Its runs, timed or not, include those on the perfect crystal, and the semilocal search for the defect's structures."]}}